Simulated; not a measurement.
{"formula": "Rb2EuF6", "space_group": "P-3m1", "property": "relaxed structure and formation energy", "method": {"name": "r²SCAN", "program": "dft", "known_error": "On oxides and halides in our tests, it missed measured formation enthalpies by 0.07 eV per atom and volumes by 1% on average. Its competing phases and elements may have used any of our builds. Put on one zero, their energies agreed within 0.13 meV per atom in nine of ten, but about one magnetic run in fifty ended in another state."}, "notes": ["A learned potential took the relaxation's first steps, and DFT finished it. No distortion of lower symmetry was looked for, except any that an order of spins or orbitals brings, so the crystal may be unstable against one.", "The hull is built from a list of measured and predicted phases of these elements, in the same method. Most of those were relaxed by a learned potential and then loosely by DFT, which in a few left the potential's cell as it was.", "The formation energy is relative to bcc Rb, distorted bcc Eu (antiferromagnetic in r²SCAN) and F₂ molecules.", "r²SCAN puts Eu's filled 4f levels too high, which narrows the gap of a compound of divalent Eu or closes it, and its volume can be 5% too small. It also binds trivalent Eu too weakly, by about 0.6 eV for each Eu atom beyond its usual error, in our test against measurement.", "Beside the open 4f shell of trivalent Ce, Eu or Yb, the gap in r²SCAN usually opens at the 4f levels, and was 4 to 8 times too narrow in our tests on five oxides.", "r²SCAN can choose the wrong magnetic order, or give one to a crystal that really has none."], "caution": "Some of these results are doubtful; see the notes after them.", "values": {"formation_energy_eV_per_atom": -3.11, "energy_above_hull_meV_per_atom": 20, "cohesive_energy_eV_per_atom": 4.1, "band_gap_eV": 0.54, "gap_is_direct": false, "least_direct_gap_eV": 0.61, "density_g_per_cm3": 4.49, "volume_Å3_per_atom": 17.94, "magnetic_order": "ferromagnetic", "kind_of_order_is_decided_in_this_method": false, "net_moment_μB_per_formula_unit": 5.0, "dimensions_of_bonding": 3, "is_polar": false, "nearest_neighbours_Å": {"Eu–F": 2.13, "Rb–F": 2.88}, "neighbours": {"Rb": "12 F (3 at 2.88, 3 at 3.04 and 6 at 3.17 Å) [RbF₁₂ anticuboctahedron]", "Eu": "6 F at 2.13 Å [EuF₆ octahedron, angles 84 to 96°]", "F": "1 Eu at 2.13 Å and 4 Rb (1 at 2.88, 1 at 3.04 and 2 at 3.17 Å)"}, "shortest_distances_of_other_pairs_Å": {"Rb–Eu": 3.89}, "lowest_mixture_of_other_formulas": [{"formula": "RbEuF4", "space_group": "Pnma", "share_of_atoms": 0.667, "formation_energy_eV_per_atom": -3.673, "structure_is_by_analogy": true}, {"formula": "RbF2", "space_group": "I4/mmm", "share_of_atoms": 0.333, "formation_energy_eV_per_atom": -2.038, "structure_is_from": "Alexandria"}], "energy_above_that_mixture_meV_per_atom": 18}, "structure": {"cell": {"a": 6.323, "c": 4.665}, "sites": [["Rb", "2d", "1/3", "2/3", 0.2879], ["Eu", "1a", 0, 0, 0], ["F", "6i", 0.167, 0.833, 0.7656]], "relaxed_in": "r²SCAN", "before_relaxation": {"source": "a calculated one from the Alexandria database", "space_group": "P-3m1", "cell": {"a": 6.44, "c": 4.815}, "sites": [["Rb", "2d", "1/3", "2/3", 0.2901], ["Eu", "1a", 0, 0, 0], ["F", "6i", 0.1676, 0.8324, 0.7684]]}}, "notes_on_the_results": {"notes": ["The lowest orders that were compared lie within 1 meV per magnetic atom of each other, so in this method the crystal would order only below about 10 K, if at all, unless other pairs of spins couple more strongly.", "The crystal lies 20 meV per atom above another structure of this formula, one built by analogy with a form of Rb₂TbF₆, in space group C2/c. That structure has a formation energy of −3.130 eV per atom and 16.9 Å³ per atom, and is listed with 18 atoms in its primitive cell. On its own mesh of k-points, that structure's gap is 0.3 eV in r²SCAN (a full calculation may find another magnetic order, and a gap that differs by about 1 eV).", "Its Eu has a moment of about 6 μB, which marks it as trivalent, or nearly so. The real trivalent ion has no moment in its ground state, since its orbital moment, which is left out here, cancels its spin. r²SCAN also puts its one empty majority-spin 4f level at or just above the Fermi level, which closes any real gap or makes it far too narrow.", "The magnetic order is undecided, since the lowest states are too close to rank with confidence.", "A distortion to a lower symmetry strains the crystal by up to 1.5% and shifts atoms by up to 0.05 Å, which is averaged out in the structure that is given. Before that averaging, Eu has 6 F (2 at 2.11 and 4 at 2.14 Å).", "The band gap is indirect, from A to M. Both edges of the gap belong to the majority spin. The least direct gap within one spin lies at M."]}, "run_times": {"relaxation_and_ground_state": ["The learned potential PET-OMat, first guess at the structure, which DFT may not use (9 atoms): 8 s on 4 vCPUs (Intel Xeon).", "r²SCAN single point, 5 runs (spin-polarised): from 13 s (9 atoms, 96 k-points, light settings) to 26 s (9 atoms, 384 k-points, light settings) on 4 vCPUs (Intel Xeon), summing to 84 s.", "r²SCAN single point (9 atoms, 704 k-points, spin-polarised): 17 s on 16 vCPUs (Intel Xeon).", "r²SCAN relaxation (9 atoms, 243 k-points, spin-polarised, 7 steps): 49 s on 16 vCPUs (Intel Xeon).", "r²SCAN single point, 11 runs (spin-polarised): from 4 s (18 atoms, 72 k-points, light settings) to 81 s (36 atoms, 96 k-points) on 16 vCPUs, summing to 3.2 min.", "r²SCAN single point, 7 runs (spin-polarised, light settings): from 7 s (9 atoms, 80 k-points) to 23 s (18 atoms, 40 k-points) on 4 vCPUs (Intel Xeon), summing to 77 s.", "r²SCAN relaxation, 3 runs (spin-polarised): from 8 s (9 atoms, 120 k-points, 8 steps) to 2.5 min (36 atoms, 40 k-points, 6 steps) on 16 vCPUs, summing to 2.8 min.", "r²SCAN single point with band energies, 2 runs (9 atoms, 240 k-points, spin-polarised): 17 s (bands at 205 k-points) and 19 s (bands at 21 k-points) on 16 vCPUs (Intel Xeon).", "Together these used 2.2 vCPU-hours."]}}